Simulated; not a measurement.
{"reaction": "GeBr4 + HF → GeFBr3 + HBr", "what": "Exchange of Br in germanium tetrabromide with HF, in the gas", "about": "Each species is calculated as one uncharged molecule in vacuum, in its lowest form found, whatever its form in a real solid, liquid or vapour. Molecules are chosen to fill series, and some have never been made.", "series": ["Exchange of Br in MBr4 with HF, in the gas", "Exchange of X in GeX4 with HF, in the gas", "Exchange of Br in GeBr4 with a co-reactant, in the gas"], "method": {"program": "The DFT code, in Gaussian basis sets, with all electrons and scalar relativity (X2C).", "structures": "Shapes, conformers and spins were searched with the learned potential OrbMol-v2. The lowest few of each spin were then relaxed in PBE0-D3(BJ), which also gave the harmonic vibrations. That used x2c-TZVPPall on C and H, and the energies' basis on other atoms.", "energies": "Single points on those structures, each with a search for lower electronic states, in x2c-TZVPPall (quadruple zeta from K on) with added diffuse functions, and with no counterpoise correction. Open shells are unrestricted, and so is a singlet where that lowers it. Each species has the spin that is lowest in ωB97M-V, which is the main method. ωB97M(2) is a double hybrid.", "CCSD(T)": "On restricted Hartree–Fock orbitals, in x2c-TZVPPall, plus MP2's change on going to x2c-QZVPPall with added diffuse functions. Hf to Hg instead have cc-pwCVTZ-PP and cc-pwCVQZ-PP, with core potentials. The valence is correlated, with any shells just under it, and the rest is frozen. It isn't extrapolated to a complete basis.", "thermal_terms": "An ideal gas at 1 bar, of rigid rotors with PBE0-D3(BJ)'s unscaled harmonic vibrations. The entropy of modes under about 100 cm⁻¹ is damped by Grimme's formula. Only one conformer counts, so entropies and free energies of floppy molecules are rough. All the methods share these terms, and the spin–orbit shift.", "charges_and_bond_orders": "Intrinsic charges and spin populations come from the DFT code's own form of intrinsic atomic orbitals, and bond orders are Wiberg–Mayer indices in similar orbitals.", "spin_orbit_coupling": "Only degenerate radicals' first-order lowering is counted, from their PBE0 orbitals, or for a free atom from the DFT code's built-in PBE atom."}, "check_against_measurements": "On 30 measured exchange enthalpies (nearly all the mean, per ligand, of replacing all of a centre's halides, methyls or hydrides with HF or water), ωB97M-V is off by a mean of 5 kJ/mol (11%), and passes the marks that were set beforehand. Its changes between like molecules are 19% off, and 58 of the 58 clear ones have the right sign. The other methods' mean errors are PBE0-D3(BJ) 15% on 32, r²SCAN-D4 10% on 32, ωB97M(2) 9.7%, CCSD(T) 7.6%. Cases that the two ωB97M functionals were probably fitted to don't count for those.", "check_of_the_search": "Of 139 random reactions that were searched again, with 2.5 times the effort and other random starts, 0 of 263 species and 2 of 32 saddles came out over 4 kJ/mol lower. The largest fall in a barrier was 41 kJ/mol (13%). The reaction enthalpies moved by a mean of 0.1 kJ/mol (0.04%). That leaves out 1 whose repeat hadn't ended.", "products_less_reactants": {"enthalpy_at_298_K_kJ_per_mol": {"ωB97M-V": 12.9, "PBE0-D3(BJ)": 23.0, "r²SCAN-D4": 9.6, "ωB97M(2)": 14.9, "CCSD(T)": 18.6}, "agreement": "The 5 values agree on its sign. They span 13 kJ/mol, or 104% of ωB97M-V's.", "its_parts_kJ_per_mol": {"ωB97M-V electronic energy": 19.8, "spin–orbit shift": 0.0, "PBE0-D3(BJ) zero-point energy": -5.2, "heating to 298 K": -1.8}, "PBE0-D3(BJ)_entropy_at_298_K_J_per_mol_K": 17, "ωB97M-V_Gibbs_energy_at_1_bar_kJ_per_mol": {"298 K": 8, "500 K": 3, "700 K": -1}, "D3(BJ)_dispersion's_part_of_PBE0's_value_kJ_per_mol": 6.3}, "barrier": {"path": "One step, in the reactant's spin, in which one molecule of the co-reactant binds to the centre, and passes a hydrogen to the leaving ligand's donor atom. No other mechanism was searched, and one may be faster. Any complex of the two reactants isn't calculated here. Where a Lewis acid meets a base such as NH3 or H2O, the barrier from their complex can be higher by 100 kJ/mol or more.", "search": "It's the lowest found in 16 tries with the learned potential OrbMol-v2, refined in PBE0-D3(BJ). It was followed downhill to both sides in PBE0-D3(BJ) too.", "check_against_measurements": "This kind of step is unchecked, as the check had no such case. A check on 9 measured activation energies (of β-hydride elimination from alkyls of B, Al and Ga, and of the decay of SiH4, Si2H6 and GeH4) missed its marks, as only 5 gave a saddle in PBE0. With ωB97M-V added for such saddles, 9 of the same cases give one, and ωB97M-V is off by a mean of 10 kJ/mol (6.3%), and most on Si2H6, whose saddle lies under its products. Its changes between like molecules are 83% off, and too few are clear for a verdict.", "from_the_separate_reactants_to_the_saddle_without_tunnelling": {"enthalpy_at_298_K_kJ_per_mol": {"ωB97M-V": 117.4, "PBE0-D3(BJ)": 113.5, "r²SCAN-D4": 99.7, "ωB97M(2)": 125.1, "CCSD(T)": 131.9}, "agreement": "The 5 values agree on its sign. They span 32 kJ/mol, or 27% of ωB97M-V's.", "its_parts_kJ_per_mol": {"ωB97M-V electronic energy": 125.7, "spin–orbit shift": 0.0, "PBE0-D3(BJ) zero-point energy": -3.2, "heating to 298 K": -5.1}, "PBE0-D3(BJ)_entropy_at_298_K_J_per_mol_K": -128, "ωB97M-V_Gibbs_energy_at_1_bar_kJ_per_mol": {"298 K": 156, "500 K": 182, "700 K": 209}, "D3(BJ)_dispersion's_part_of_PBE0's_value_kJ_per_mol": -5.4}, "saddle_in_PBE0-D3(BJ)": {"imaginary_wavenumber_cm⁻¹": 322, "breaking": [{"bond": "F–H", "length_Å": 1.1, "order": 0.4}, {"bond": "Ge–Br", "length_Å": 2.758, "order": 0.38}], "forming": [{"bond": "Br–H", "length_Å": 1.729, "order": 0.45}, {"bond": "Ge–F", "length_Å": 1.964, "order": 0.35}], "moving_hydrogen's_intrinsic_charge_e": 0.35, "centre's_intrinsic_charge_e": 0.91, "atoms_Å": "Ge 0.000 0.000 0.000; Br 1.591 -1.014 -2.012; Br 1.530 1.644 0.342; Br -1.122 -0.084 2.007; Br -1.674 0.294 -1.508; F 0.572 -1.847 0.347; H 1.137 -1.896 -0.595"}}, "rates": {"method": "Transition-state theory for this one path, with no tunnelling or recrossing, for a free precursor molecule in 100 Pa of the co-reactant. It's capped where the step or its reverse would outrun the collisions of hard spheres 5 Å across. Where the two bind by over about 90 kJ/mol, most of the precursor can be held as their complex, and reacts more slowly than this. It's the forward rate alone, in the high-pressure limit, so a small molecule at a reactor's pressure can be far slower, and a surface far faster. The rates aren't checked against measurements, and an error of 10 kJ/mol changes one 8-fold at 300 °C. The methods share their entropies, whose error can be tenfold too, and isn't in the spread.", "200 °C": {"log10_of_the_rate_per_s": {"ωB97M-V": -9.7, "PBE0-D3(BJ)": -9.3, "r²SCAN-D4": -7.8, "ωB97M(2)": -10.6, "CCSD(T)": -11.3}, "spread_across_methods_in_powers_of_ten": 3.6, "in_ωB97M-V": {"set_by": "the saddle", "ΔH_kJ_per_mol": 116, "log10_of_the_prefactor_of_exp(−ΔH/RT)_per_s": 3.1}}, "300 °C": {"log10_of_the_rate_per_s": {"ωB97M-V": -7.4, "PBE0-D3(BJ)": -7.1, "r²SCAN-D4": -5.8, "ωB97M(2)": -8.1, "CCSD(T)": -8.8}, "spread_across_methods_in_powers_of_ten": 2.9, "in_ωB97M-V": {"set_by": "the saddle", "ΔH_kJ_per_mol": 116, "log10_of_the_prefactor_of_exp(−ΔH/RT)_per_s": 3.2}}, "400 °C": {"log10_of_the_rate_per_s": {"ωB97M-V": -5.8, "PBE0-D3(BJ)": -5.5, "r²SCAN-D4": -4.4, "ωB97M(2)": -6.4, "CCSD(T)": -6.9}, "spread_across_methods_in_powers_of_ten": 2.5, "in_ωB97M-V": {"set_by": "the saddle", "ΔH_kJ_per_mol": 117, "log10_of_the_prefactor_of_exp(−ΔH/RT)_per_s": 3.2}}}, "species": [{"species": "GeBr4", "name": "germanium tetrabromide", "formula": "Br4Ge", "spin": "singlet", "starts_relaxed": {"by the learned potential": 16, "by DFT, until clearly higher": 3}, "in_PBE0-D3(BJ)": {"bonds_to_the_centre": [{"ligand": "Br", "count": 4, "distances_Å": {"Ge–Br": 2.275}, "bond_order": 0.92, "relaxed_force_constant_N_per_m": 218, "ligand's_intrinsic_charge_e": -0.19}], "angles_degrees": {"Br–Ge–Br": [109, 110]}, "centre's_charge_e": {"intrinsic": 0.75, "Bader": 1.6}, "dipole_moment_D": 0.0, "highest_filled_level_eV": -8.76, "orbital_gap_eV": 5.69, "zero_point_energy_kJ_per_mol": 10.2, "entropy_at_298_K_J_per_mol_K": 389, "strongest_harmonic_infrared_bands_[cm⁻¹,km/mol]": [[109, 5], [332, 168]], "atoms_Å": "Ge 0.000 0.000 0.000; Br 1.658 -1.247 -0.936; Br 0.696 2.158 0.194; Br -0.501 -0.828 2.059; Br -1.852 -0.083 -1.319"}}, {"species": "HF", "name": "hydrogen fluoride", "formula": "HF", "smiles": "F", "spin": "singlet"}, {"species": "GeFBr3", "name": "tribromofluorogermane", "formula": "Br3FGe", "spin": "singlet", "starts_relaxed": {"by the learned potential": 16, "by DFT, until clearly higher": 3}, "in_PBE0-D3(BJ)": {"bonds_to_the_centre": [{"ligand": "F", "count": 1, "distances_Å": {"Ge–F": 1.713}, "bond_order": 0.65, "relaxed_force_constant_N_per_m": 459, "ligand's_intrinsic_charge_e": -0.52}, {"ligand": "Br", "count": 3, "distances_Å": {"Ge–Br": 2.262}, "bond_order": 0.95, "relaxed_force_constant_N_per_m": 231, "ligand's_intrinsic_charge_e": -0.18}], "angles_degrees": {"Br–Ge–Br": [112], "Br–Ge–F": [107]}, "centre's_charge_e": {"intrinsic": 1.07, "Bader": 1.89}, "dipole_moment_D": 1.21, "highest_filled_level_eV": -8.93, "orbital_gap_eV": 6.1, "zero_point_energy_kJ_per_mol": 14.0, "entropy_at_298_K_J_per_mol_K": 381, "strongest_harmonic_infrared_bands_[cm⁻¹,km/mol]": [[122, 1], [182, 20], [260, 2], [349, 154], [720, 82]], "atoms_Å": "Ge 0.000 0.000 0.000; F -0.236 -1.209 -1.190; Br -2.035 0.864 0.481; Br 0.926 -1.008 1.801; Br 1.382 1.551 -0.895"}}, {"species": "HBr", "name": "hydrogen bromide", "formula": "HBr", "smiles": "Br", "spin": "singlet"}], "run_times": ["search over shapes, conformers and spins, with the learned potential OrbMol-v2, 4 runs (2 to 5 atoms): 10 to 40 s each on 4 vCPUs (AMD EPYC).", "PBE0-D3(BJ) relaxations and vibrations, in the DFT code, 4 runs (2 to 5 atoms): 4 to 551 s each on 4 vCPUs (AMD EPYC).", "single points in four functionals, with PBE0's charges and bond orders, in the DFT code, 4 runs (2 to 5 atoms): 9 to 142 s each on 4 vCPUs (AMD EPYC).", "CCSD(T) in a triple-zeta basis, and MP2 in a quadruple-zeta one, in the DFT code, 3 runs (5 to 7 atoms): 44 to 177 s each on 16 vCPUs (AMD EPYC).", "CCSD(T) in a triple-zeta basis, and MP2 in a quadruple-zeta one, in the DFT code, 2 runs (2 atoms): 3 s each on 4 vCPUs (AMD EPYC).", "search for the saddle point, with the learned potential OrbMol-v2 (7 atoms): 64 s on 4 vCPUs (AMD EPYC).", "PBE0-D3(BJ) saddle search and vibrations, in the DFT code (7 atoms): 643 s on 8 vCPUs (AMD EPYC).", "single points in four functionals, with PBE0's charges and bond orders, in the DFT code (7 atoms): 125 s on 8 vCPUs (AMD EPYC)."]}